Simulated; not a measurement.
{"formula": "Sr2Ni(SeO3)2Cl2", "space_group": "P2_1/c", "property": "altermagnetism and spin splitting", "method": {"name": "r²SCAN+U (U = 2.4 eV on Ni)", "program": "dft", "known_error": "Its classing of a given order agreed with a second analysis for all 137 antiferromagnets in our tests, so it is as sure as the calculated order and structure."}, "notes": ["In the calculated order, spins are opposed in all of the Ni–Ni pairs at 5.35 Å and in none at 6.47 Å. The real crystal's pattern can be another.", "The remaining notes are on the crystal's structure and ground state.", "In our tests on oxides of divalent Mn or Ni, the gap in r²SCAN with a U was mostly too narrow, by up to 1.8 eV.", "r²SCAN+U can choose the wrong magnetic order, or give one to a crystal that really has none."], "structure": {"cell": {"a": 5.351, "b": 6.466, "c": 13.082, "beta": 111.37}, "sites": [["Sr", "4e", 0.2832, 0.2013, 0.7667], ["Ni", "2a", 0, 0, 0], ["Se", "4e", 0.4212, 0.74, 0.927], ["Cl", "4e", 0.0622, 0.6773, 0.1041], ["O", "4e", 0.1244, 0.6249, 0.3797], ["O", "4e", 0.3835, 0.0778, 0.1056], ["O", "4e", 0.3812, 0.5722, 0.8246]], "relaxed_in": "r²SCAN+U (U = 2.4 eV on Ni)", "starting_structure": "a calculated one from the Materials Project"}, "values": {"is_altermagnet": false, "largest_spin_moment_within_a_sphere_μB": 1.7, "best_other_order_less_best_altermagnet_meV_per_magnetic_atom": -2.4}, "ground_state": {"method": "r²SCAN+U", "program": "dft", "energy_above_hull_meV_per_atom": 0, "magnetic_order": "antiferromagnetic"}, "notes_on_the_results": {"notes": ["It isn't an altermagnet, since a translation takes one spin's atoms to the other's, which makes the two spins' bands the same at every k-point. Of the orders that were searched, the best altermagnet lies 2.4 meV per Ni higher. That compares the best order of each sort on the structure and k-points of the search's rougher runs, and so leaves out what each gains by relaxing."]}}